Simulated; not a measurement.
{"formula": "NiTa2O6", "space_group": "P4_2/mnm", "property": "the band gap in LAK, TASK, mTASK or HLE17, semilocal stand-ins for a hybrid", "method": {"name": "a meta-GGA made for gaps, starting from the crystal as relaxed in r²SCAN+U (U = 2.4 eV on Ni)", "program": "VASP 6.6.1", "settings": {"functional": "HLE17"}, "run_in": "HLE17", "in_general": "Each meta-GGA is self-consistent on the ground state's structure and magnetic order, without spin–orbit coupling. Against measured gaps, our mean signed errors for s–p semiconductors and for insulators over 4.5 eV were: TASK +0.1 and −0.5 eV, mTASK +0.4 and +0.5, LAK −0.2 and −2.4, HLE17 −0.3 and −1.7, and r²SCAN −0.6 and −2.5. All were low for oxides with empty d shells, and TASK averaged −0.7 in oxides and fluorides. VASP gives the levels, and our own scripts find the band edges. Any check in GPAW calls Libxc through a wrapper of our own for LAK and HLE17, and makes some of its PAW files afresh.", "caveats": ["HLE17's authors scaled its exchange and correlation empirically, partly to match semiconductors' measured band gaps, and this crystal may have been among those used."]}, "structure": {"cell": {"a": 4.73, "c": 9.114}, "sites": [["Ni", "2a", 0, 0, 0], ["Ta", "4e", 0, 0, 0.3314], ["O", "4f", 0.31, 0.31, 0], ["O", "8j", 0.2971, 0.2971, 0.3255]], "relaxed_in": "r²SCAN+U (U = 2.4 eV on Ni)", "starting_structure": "a measured one from the Crystallography Open Database"}, "values": {"band_gap_in_HLE17_in_eV": 2.62, "excess_of_the_least_direct_gap_over_the_band_gap_in_HLE17_in_eV": 0}, "notes_on_the_results": {"notes": ["Band gap in HLE17, by VASP, on the structure and in the magnetic order that r²SCAN+U gave: 2.62 eV, direct. That is in the zone of the magnetic cell, which is twice as large as the crystal's primitive cell and folds its bands.", "Band gap in r²SCAN+U itself, by our DFT code in the ground state: 3.37 eV, indirect.", "Moments within atomic spheres in HLE17: Ni 1.66 μB (r²SCAN+U has 1.71)."]}, "run_times": {"this_calculation": ["VASP, HLE17 ground state and band-edge search, including its r²SCAN start (36 atoms, 24 k-points, spin-polarised): 88 min on 16 vCPUs (AMD EPYC)."]}}